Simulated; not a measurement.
{"material": "LaCu₂ on BeTe(001)", "family": "metallic compounds on III–V and II–VI semiconductors", "design": {"semiconductor": "BeTe", "face": "(001)", "contact": "LaCu2"}, "name": "LaCu₂ on BeTe(001)", "semiconductor": "BeTe", "semiconductor_face": "(001)", "contact": "LaCu2", "contact_structure": "relaxed from COD 1524225", "contact_space_group": "P6/mmm", "spin": "none, so any magnetic order is left out", "terminating_element": null, "segregated_element": null, "method": "Periodic cells of alternating semiconductor and contact, each with two interfaces and its own orientation of the contact, which takes the strain. The learned potential PET-MAD chose each cell's endings and arrangement. Our DFT code then relaxed all but the semiconductor's middle in r²SCAN (PAW, 480 eV). A barrier joins r²SCAN's Fermi level to the bulk's HSE06 band edges through the electrostatic potential in that middle, with spin–orbit coupling in the valence edge. It and the interface energy are means of the cell's two interfaces. The interface energy is against the bulk semiconductor and the strained contact, whose strain energy is the learned potential's, at the chemical potentials given, which are in the middle of any range that is left free, and against the pure element for any added atoms. That with no reservoir has each cell at the potentials that favour it least, of those that the two crystals allow. A relaxation has settled once its forces are under 0.12 eV/Å and the next step promises under 0.03 eV, or once they are under 0.35 eV/Å and two steps have gained under 0.03 eV.", "check_against_measurements": {"summary": "This method failed its comparison with measurements on such contacts. Against 47 published barriers of cleanly laid contacts on III–V crystals, nearly all pure metals and two on an antimony-covered face, it was 0.30 eV off (root mean square), and 0.19 eV too low on average. The difference between two contacts on one crystal was 0.22 eV off, which is worse than the 0.17 eV of predicting none, though the difference between two semiconductors under one metal did beat that. These compounds, the ordered alloys and interface energies are unchecked. So these values are this method's, and aren't known to be a real contact's.", "properties": {}}, "notes": ["every interface is clean and at 0 K; the search lets the outer 3 to 4 Å of each crystal mix, which for a reactive metal can take up most or all of the contact, as that may be only 11 Å thick", "the search is short and can miss the lowest arrangement, and the barriers have no image lowering or band bending", "the k-mesh is shifted to leave out the zone's centre, so states at a band's very edge aren't sampled; a negative barrier means that the Fermi level lies in the band, and its size is rough", "VASP supplied the band edges' small steps from the k-mesh to the true extrema, and the spin–orbit shift", "the comparison with measurements above has no II–VI crystal; in a separate one, electron barriers on ZnS, ZnTe and CdTe were nearly 0.4 eV too low"], "caution": "Some of these results are doubtful; see the notes after them.", "electron_barrier_eV": 1.69, "hole_barrier_eV": 0.72, "hse06_band_gap_eV": 2.41, "interface_energy_J_per_m2": -1.43, "interface_energy_with_no_reservoir_J_per_m2": -0.78, "values_are": "means over the cells", "cells_without_a_result": 0, "barrier_standard_error_eV": 0.14, "barrier_standard_error_is": "from the 0.14 eV by which such a contact's cells usually scatter", "chemical_potentials_against_the_elements_eV": {"Be": -0.47, "Te": -0.47, "La": -0.3, "Cu": -0.15}, "cells": [{"contact_face": "(10-11)", "contact_strains_percent": [6.8, -2.5], "area_angstrom2": 48.1, "formula": "Be24Cu20La12Te31", "electron_barrier_eV": 1.69, "hole_barrier_eV": 0.72, "interface_energy_J_per_m2": -1.43, "rough_electron_barriers_at_the_semiconductors_upper_and_lower_faces_from_the_field_in_its_middle_eV": [1.57, 1.82], "k_mesh": [6, 4, 1], "largest_force_eV_per_angstrom": 0.057, "relaxation_settled": true, "thickest_mixed_layer_angstrom": 2.0, "contact_atoms": 32, "contact_atoms_over_3.6_angstrom_from_the_semiconductors": 15, "structure_from_the_learned_potential": {"lattice_angstrom": [[4.002, 4.002, 0.0], [-8.005, 4.002, 0.0], [-2.178, 3.477, 42.26]], "species": ["Cu", "Cu", "La", "La", "Cu", "Cu", "Cu", "Cu", "Te", "Te", "La", "La", "Te", "Te", "Te", "Be", "Be", "Be", "Te", "Te", "Te", "Be", "Be", "Be", "Te", "Te", "Te", "Be", "Be", "Be", "Te", "Te", "Te", "Be", "Be", "Be", "Te", "Te", "Te", "Be", "Be", "Be", "Te", "Te", "Te", "Be", "Be", "Be", "Te", "Te", "Te", "Be", "Be", "Be", "Te", "Te", "Te", "Be", "Be", "Be", "Te", "Te", "Te", "La", "La", "Cu", "Te", "Te", "Cu", "Cu", "Cu", "La", "La", "Cu", "Cu", "Cu", "Cu", "La", "La", "Cu", "Cu", "Cu", "Cu", "La", "La", "Cu", "Cu"], "cartesian_positions_angstrom": [[-0.901, 5.166, -17.584], [3.129, 3.24, -17.458], [-6.008, 4.339, -17.464], [-2.092, 2.4, -17.372], [0.738, 3.169, -16.546], [-3.241, 5.307, -16.464], [-0.249, 1.013, -15.536], [-4.106, 3.355, -15.239], [1.128, 5.057, -14.594], [-2.63, 7.07, -14.53], [-5.718, 6.16, -13.867], [-1.93, 4.09, -12.963], [0.019, 1.926, -11.498], [-4.017, 2.086, -11.302], [-3.982, 5.987, -11.243], [-1.979, 1.959, -9.96], [1.959, 1.976, -9.93], [-1.96, 6.067, -9.844], [2.009, 3.989, -8.518], [-1.972, 3.986, -8.514], [-6.029, 4.033, -8.45], [0.012, 4.004, -7.087], [-3.989, 4.005, -7.088], [3.982, 4.0, -7.057], [-4.0, 5.996, -5.656], [-0.003, 2.007, -5.658], [0.004, 6.004, -5.669], [-2.001, 2.001, -4.245], [-2.001, 6.004, -4.245], [2.001, 2.001, -4.245], [-2.001, 4.002, -2.83], [-6.004, 4.002, -2.83], [2.001, 4.002, -2.83], [0.0, 0.0, -1.415], [0.0, 4.002, -1.415], [-4.002, 4.002, -1.415], [0.0, 2.001, 0.0], [0.0, 6.004, 0.0], [-4.002, 6.004, 0.0], [-2.001, 6.004, 1.415], [2.001, 2.001, 1.415], [-2.001, 2.001, 1.415], [-6.004, 4.002, 2.83], [2.001, 4.002, 2.83], [-2.001, 4.002, 2.83], [0.0, 4.002, 4.245], [-4.002, 4.002, 4.245], [0.0, 0.0, 4.245], [-0.008, 6.002, 5.668], [-4.0, 6.0, 5.657], [0.002, 2.002, 5.661], [-2.002, 2.014, 7.069], [-5.997, 5.992, 7.07], [-2.014, 6.004, 7.086], [2.027, 4.002, 8.451], [-2.029, 4.007, 8.512], [-6.011, 3.993, 8.521], [0.049, 3.986, 9.834], [3.983, 4.009, 9.908], [-4.047, 4.032, 9.965], [-0.068, 2.056, 11.254], [-0.002, 5.893, 11.393], [-4.018, 6.03, 11.388], [-2.12, 3.986, 12.981], [1.849, 2.36, 13.75], [0.366, 5.232, 13.966], [-1.021, 1.168, 14.755], [-4.825, 3.643, 14.947], [-0.314, 3.563, 15.56], [-2.092, 4.785, 16.791], [1.767, 2.782, 16.842], [-3.213, 1.885, 17.128], [-7.291, 3.859, 17.199], [-4.482, 5.066, 17.356], [-0.447, 3.151, 17.895], [-5.06, 3.433, 19.29], [-1.045, 1.411, 19.463], [1.847, 2.493, 19.79], [-2.324, 4.604, 19.795], [-3.364, 7.719, 20.313], [0.566, 5.644, 20.199], [-4.075, 5.952, 21.931], [-0.116, 3.868, 21.809], [-1.303, 1.077, 22.484], [-5.219, 3.071, 22.461], [1.542, 2.107, 22.737], [-2.441, 4.175, 22.814]]}, "structure_relaxed_in_r2scan": {"lattice_angstrom": [[4.002, 4.002, 0.0], [-8.005, 4.002, 0.0], [-2.078, 3.545, 42.277]], "species": ["Cu", "Cu", "La", "La", "Cu", "Cu", "Cu", "Cu", "Te", "Te", "La", "La", "Te", "Te", "Te", "Be", "Be", "Be", "Te", "Te", "Te", "Be", "Be", "Be", "Te", "Te", "Te", "Be", "Be", "Be", "Te", "Te", "Te", "Be", "Be", "Be", "Te", "Te", "Te", "Be", "Be", "Be", "Te", "Te", "Te", "Be", "Be", "Be", "Te", "Te", "Te", "Be", "Be", "Be", "Te", "Te", "Te", "Be", "Be", "Be", "Te", "Te", "Te", "La", "La", "Cu", "Te", "Te", "Cu", "Cu", "Cu", "La", "La", "Cu", "Cu", "Cu", "Cu", "La", "La", "Cu", "Cu", "Cu", "Cu", "La", "La", "Cu", "Cu"], "cartesian_positions_angstrom": [[-0.921, 5.178, -17.535], [3.106, 3.236, -17.418], [-6.042, 4.314, -17.484], [-2.092, 2.357, -17.425], [0.708, 3.228, -16.586], [-3.259, 5.362, -16.479], [-0.234, 1.036, -15.527], [-4.1, 3.361, -15.292], [1.175, 5.067, -14.597], [-2.599, 7.08, -14.506], [-5.68, 6.152, -13.893], [-1.913, 4.075, -12.911], [0.04, 1.941, -11.475], [-4.014, 2.08, -11.275], [-3.998, 5.984, -11.24], [-1.976, 1.944, -9.939], [1.966, 1.975, -9.914], [-1.973, 6.077, -9.836], [2.011, 3.985, -8.502], [-1.98, 3.99, -8.51], [-6.035, 4.03, -8.438], [0.007, 4.003, -7.086], [-3.994, 4.003, -7.082], [3.983, 4.0, -7.05], [-4.0, 5.997, -5.654], [-0.003, 2.009, -5.654], [0.003, 6.002, -5.664], [-2.001, 2.001, -4.245], [-2.001, 6.004, -4.245], [2.001, 2.001, -4.245], [-2.001, 4.002, -2.83], [-6.004, 4.002, -2.83], [2.001, 4.002, -2.83], [0.0, 0.0, -1.415], [0.0, 4.002, -1.415], [-4.002, 4.002, -1.415], [0.0, 2.001, 0.0], [0.0, 6.004, 0.0], [-4.002, 6.004, 0.0], [-2.001, 6.004, 1.415], [2.001, 2.001, 1.415], [-2.001, 2.001, 1.415], [-6.004, 4.002, 2.83], [2.001, 4.002, 2.83], [-2.001, 4.002, 2.83], [0.0, 4.002, 4.245], [-4.002, 4.002, 4.245], [0.0, 0.0, 4.245], [-0.004, 6.002, 5.667], [-3.998, 5.999, 5.656], [0.006, 2.003, 5.658], [-1.997, 2.013, 7.066], [-5.995, 5.994, 7.065], [-2.011, 5.998, 7.082], [2.029, 4.0, 8.444], [-2.028, 4.006, 8.508], [-6.01, 3.994, 8.509], [0.058, 3.991, 9.831], [3.988, 4.003, 9.902], [-4.059, 4.023, 9.958], [-0.068, 2.052, 11.23], [-0.024, 5.889, 11.387], [-4.018, 6.028, 11.38], [-2.12, 3.954, 12.961], [1.839, 2.311, 13.729], [0.347, 5.221, 14.008], [-1.064, 1.129, 14.753], [-4.811, 3.63, 14.916], [-0.362, 3.518, 15.566], [-2.132, 4.751, 16.766], [1.768, 2.798, 16.83], [-3.258, 1.856, 17.154], [-7.307, 3.89, 17.232], [-4.495, 5.046, 17.362], [-0.457, 3.119, 17.901], [-5.063, 3.433, 19.315], [-1.05, 1.424, 19.499], [1.875, 2.522, 19.788], [-2.316, 4.614, 19.766], [-3.358, 7.763, 20.359], [0.562, 5.65, 20.212], [-4.047, 5.947, 21.916], [-0.1, 3.87, 21.792], [-1.276, 1.114, 22.503], [-5.193, 3.099, 22.454], [1.566, 2.112, 22.719], [-2.406, 4.183, 22.79]]}}], "notes_on_the_results": {"notes": ["in cell 1 the two interfaces together are rich in the semiconductor's anions, as the search could choose among a face's endings and add atoms; a real contact with fewer to draw on could have another barrier", "in its cell the two crystals have mixed, so the interface isn't abrupt: the barrier there is that of the mixed layer found, and not of the contact's own crystal and face, and the interface energy includes the heat of that reaction, as far as this thin cell and short search let it go", "the search could add or remove atoms at the chemical potentials given, as if from a reservoir, and the interface energy includes what that gained; had the two crystals been their only source, with pure elements left over, the same cells would give −0.78 J/m², or less if those elements reacted in turn"]}, "run_times": ["structure search with the learned potential PET-MAD, 4 runs (87 to 137 atoms): 310 to 881 s each on 16 vCPUs (AMD EPYC, Intel Xeon).", "r²SCAN relaxation in our DFT code (87 atoms): 94 s on 16 vCPUs (AMD EPYC).", "r²SCAN single point in our DFT code (87 atoms): 777 s on 16 vCPUs (AMD EPYC)."]}